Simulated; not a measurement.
{"formula": "CeNiNpO6", "space_group": "P-31c", "property": "effective masses", "method": {"name": "r²SCAN+U without spin–orbit coupling or phonons, as the bare bands' conductivity masses, averaged over each edge's carriers at 300 K", "program": "The DFT code and BoltzTraP2 26.3.1"}, "notes": ["A carrier's mass is the harmonic mean over directions.", "The distance to the next band is the least at one k-point, among the states within 0.1 eV of the edge.", "A density-of-states mass is that of one band with both spins which would hold as many carriers.", "The moments are held in their order, which a real crystal may have lost at 300 K. Another order, even of nearly the same energy, can halve or double a heavy mass.", "Values are capped at 50 mₑ. A heavier mass is only rough, and the interpolation's noise can make it far too light.", "These masses can depend strongly on the U, and with the same U two codes differed by a quarter in one of our tests. Real carriers in such a crystal may hop as small polarons, which are left out.", "In reality an actinide's 5f bands are much changed by spin–orbit coupling and by correlation, which are left out, so the figures for any edge that is made of them are only a rough guide.", "The remaining notes are on the crystal's structure and ground state.", "A partly filled 5f shell has several states in r²SCAN, and a calculation can end in one that is up to 0.1 eV per atom above the lowest, with another gap and another ranking of the magnetic orders.", "The ground state's moments on neptunium are the spins alone, without the orbital moments that spin–orbit coupling brings. The real moments on neptunium, and their order, may be quite different, or they may vanish.", "r²SCAN puts the filled 5f levels of neptunium too high and the empty ones too low, so the real gap may be much wider than r²SCAN's, as it was by 1.5 to 2 eV in our tests of three dioxides.", "With spin–orbit coupling a gap in r²SCAN+U is usually too narrow, so it needn't be nearer the real one than the gap without.", "r²SCAN+U can choose the wrong magnetic order, or give one to a crystal that really has none."], "caution": "Some of these results are doubtful; see the notes after them.", "structure": {"cell": {"a": 5.266, "c": 10.034}, "sites": [["Ce", "2b", 0, 0, 0], ["Ni", "2c", "1/3", "2/3", 0.25], ["Np", "2d", "2/3", "1/3", 0.25], ["O", "12i", 0.0013, 0.3465, 0.6362]], "relaxed_in": "r²SCAN+U (U = 1 eV on Ce and 2.4 eV on Ni)", "starting_structure": "a calculated one from the Alexandria database"}, "values": {"electron_mass_mₑ": "over 50", "electron_masses_by_direction_mₑ": {"in the ab plane": "over 50", "along c": "over 50"}, "electron_density_of_states_mass_mₑ": 40, "effective_density_of_conduction_states_at_300_K_per_cm3": 6.4e+21, "conduction_bottom_at": "M", "distance_to_the_next_conduction_band_of_its_spin_eV": 0.0, "distance_to_the_conduction_bottom_of_the_other_spin_eV": 0.05, "hole_mass_mₑ": "over 50", "hole_masses_by_direction_mₑ": {"in the ab plane": "over 50", "along c": "over 50"}, "hole_density_of_states_mass_mₑ": 37, "effective_density_of_valence_states_at_300_K_per_cm3": 5.6e+21, "valence_top_at": "M", "distance_to_the_next_valence_band_of_its_spin_eV": 0.0, "distance_to_the_valence_top_of_the_other_spin_eV": 0.22}, "ground_state": {"method": "r²SCAN+U", "program": "dft", "energy_above_hull_meV_per_atom": 51, "magnetic_order": "ferrimagnetic", "kind_of_order_is_decided_in_this_method": false}, "notes_on_the_results": {"notes": ["Electrons, whose edge lies at M: 710 mₑ in the ab plane and 370 along c, with a harmonic mean of 540. Their density-of-states mass, that of one band with both spins which would hold as many carriers as all their valleys do, is 40.1 mₑ. At the edge's own wavevector, the next band of its spin lies 0.01 eV higher. Among the states within 0.1 eV of the edge, that vertical distance falls to zero. The other spin's edge lies about 0.05 eV higher.", "Holes, whose edge lies at M: 290 mₑ in the ab plane and 400 along c, with a harmonic mean of 320. Their density-of-states mass, that of one band with both spins which would hold as many carriers as all their valleys do, is 36.6 mₑ. At the edge's own wavevector, the next band of its spin lies 0.01 eV lower. Among the states within 0.1 eV of the edge, that vertical distance falls to zero. The other spin's edge lies about 0.22 eV lower.", "HSE06 puts the valence top in the other spin, so the holes' masses may differ from these.", "The gap of these bands, 1.46 eV, is well under HSE06's, 2.90, so their edges may be other states than the real ones, or have other shapes.", "The conduction band may be cerium's 4f, which r²SCAN misplaces.", "The remaining notes are on the crystal's structure and ground state.", "The magnetic order is undecided, since the lowest states are too close to rank with confidence."], "on_the_method": {"known_error": "We have no test on magnets or on bands as narrow as its electrons' and holes', whose masses depend strongly on the functional and the U, and whose real carriers often hop as small polarons."}}, "run_times": {"this_property": ["r²SCAN+U single point with band energies, 5 runs (18 atoms, 196 k-points, spin-polarised): from 41 s (bands at 50 k-points) to 2.5 min (bands at 320 k-points) on 16 vCPUs (Intel Xeon), summing to 6.7 min.", "BoltzTraP2, band interpolation and Boltzmann transport (18 atoms, 37 bands, 53 irreducible k-points): 12 s on 4 vCPUs (Intel Xeon).", "Together these used 1.8 vCPU-hours."]}}